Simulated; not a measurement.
{"formula": "FeBr2F2", "space_group": "Cmmm", "property": "relaxed structure and formation energy", "method": {"name": "r²SCAN+U+rVV10 (U = 2.5 eV on Fe)", "program": "dft", "known_error": "On oxides and halides with a U in our tests, it missed measured formation enthalpies by 0.03 eV per atom and volumes by 2% on average; but in 131 F-rich crystals, r²SCAN+rVV10, mostly without a U, made every volume smaller than the measured one, by 6% on average. Its competing phases and elements may have used any of our builds. Put on one zero, their energies agreed within 0.13 meV per atom in nine of ten, but about one magnetic run in fifty ended in another state."}, "notes": ["A learned potential took the relaxation's first steps, and DFT finished it. No distortion of lower symmetry was looked for, except any that an order of spins or orbitals brings, so the crystal may be unstable against one.", "The hull is built from a list of measured and predicted phases of these elements, in the same method. Most of those were relaxed by a learned potential and then loosely by DFT, which in a few left the potential's cell as it was.", "The energies of the metals with a U, and of O₂, F₂ and Cl₂, each have a shift that is fitted to measured formation enthalpies.", "In our tests on fluorides of Cr and Co, the method favoured the metal's higher valence by about 0.2 eV per metal atom, which bears on the energy above the hull.", "The states at the Fermi level are averaged over about 0.1 eV.", "The formation energy is relative to Fe's fitted energy, solid Br₂ and F₂'s fitted energy.", "Our list of phases has no other structure of this formula, so none was compared.", "r²SCAN+U+rVV10 can choose the wrong magnetic order, or give one to a crystal that really has none."], "caution": "Some of these results are doubtful; see the notes after them.", "values": {"formation_energy_eV_per_atom": -1.441, "energy_above_hull_meV_per_atom": 140, "band_gap_eV": 0.0, "states_at_fermi_level_per_eV_per_atom": 0.12, "unenhanced_sommerfeld_coefficient_mJ_per_K2_per_mol_of_atoms": 0.27, "density_g_per_cm3": 4.22, "volume_Å3_per_atom": 19.95, "magnetic_order": "antiferromagnetic", "kind_of_order_is_decided_in_this_method": true, "net_moment_μB_per_formula_unit": 0.0, "dimensions_of_bonding": 1, "is_polar": false, "nearest_neighbours_Å": {"Fe–F": 1.94, "Fe–Br": 2.55}, "neighbours": {"Fe": "4 F at 1.94 Å and 2 Br at 2.55 Å [FeF₄Br₂ octahedron, angles 82 to 98°]", "Br": "1 Fe at 2.55 Å and 2 Br at 2.94 Å", "F": "2 Fe at 1.94 Å (98° apart)"}, "shortest_distances_of_other_pairs_Å": {"Fe–Fe": 2.94}, "lowest_mixture_of_other_formulas": [{"formula": "FeF3", "space_group": "R-3c", "share_of_atoms": 0.533, "formation_energy_eV_per_atom": -2.635, "structure_is_from": "the Materials Project"}, {"formula": "FeBr3", "space_group": "R-3", "share_of_atoms": 0.267, "formation_energy_eV_per_atom": -0.658, "structure_is_from": "the Materials Project"}, {"formula": "Br2", "share_of_atoms": 0.2}], "energy_above_that_mixture_meV_per_atom": 140}, "structure": {"cell": {"a": 7.756, "b": 8.761, "c": 2.936}, "sites": [["Fe", "2a", 0, 0, 0], ["Br", "4i", 0, 0.2909, 0], ["F", "4h", 0.1644, 0, 0.5]], "relaxed_in": "r²SCAN+U+rVV10 (U = 2.5 eV on Fe)", "before_relaxation": {"source": "a calculated one, made by putting other elements into a structure from the Materials Project or the Crystallography Open Database and relaxing it with the learned potential PET-OMat", "space_group": "Cmmm", "cell": {"a": 8.919, "b": 9.318, "c": 2.966}, "sites": [["Fe", "2a", 0, 0, 0], ["Br", "4i", 0, 0.2775, 0], ["F", "4h", 0.1444, 0, 0.5]]}}, "notes_on_the_results": {"notes": ["Through its 2 Br and 4 F, Fe shares edges with 2 Fe.", "The strongest bonds, judged by their lengths, form chains, and the shortest contact between those is Br–F at 3.51 Å.", "Occupations of the d shells' natural orbitals, out of 1 for each spin, with U = 2.5 eV on Fe: Fe, majority 1.00 × 3, 0.99 × 2 and minority 0.32, 0.20, 0.10 × 2, 0.06.", "The electrons with a U may settle in several states, and this is the lowest that a search found in this cell.", "The crystal comes out as a metal with its U, which suits insulators: a U favours moments, and an order of charges or orbitals that would open a gap can be missed."]}, "run_times": {"relaxation_and_ground_state": ["r²SCAN+U+rVV10 single point, 18 runs: from 7 s (5 atoms, 192 k-points, light settings) to 15 s (10 atoms, 80 k-points, spin-polarised, light settings) on 4 vCPUs, summing to 3.7 min.", "r²SCAN+U+rVV10 single point, 5 runs (spin-polarised, light settings): from 5 s (10 atoms, 96 k-points) to 8 s (20 atoms, 48 k-points) on 16 vCPUs, summing to 31 s.", "r²SCAN+U+rVV10 search for the lowest filling of the orbitals, 2 runs (spin-polarised, light settings): 12 s (5 atoms, 45 k-points) and 21 s (10 atoms, 18 k-points) on 4 vCPUs.", "r²SCAN+U+rVV10 relaxation, 7 runs (spin-polarised): from 9 s (5 atoms, 400 k-points, 2 steps) to 29 s (10 atoms, 576 k-points, 5 steps) on 16 vCPUs, summing to 2.1 min.", "r²SCAN+U+rVV10 single point with band energies (10 atoms, 576 k-points, bands at 315 k-points, spin-polarised): 23 s on 16 vCPUs (AMD EPYC).", "Together these used 65 vCPU-minutes."]}}